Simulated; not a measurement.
{"material": "amorphous As₃₆Ga₆Te₅₈", "family": "infrared chalcogenide glasses", "design": {"base": "Te", "second": "Ga", "second_percent": 6, "third": "As", "third_percent": 36, "fourth": null, "fourth_percent": 0}, "nominal_atomic_percent": {"As": 36.0, "Ga": 6.0, "Te": 58.0}, "method": "One cell of this glass, which learned potentials quenched from the melt and DFT then relaxed. One cell's values scatter about the glass's. The melts were cooled under a load, which was chosen to bring six trial glasses near their measured densities. So fast a quench leaves more disorder than a real glass has, and the composition may really crystallise or unmix. VASP then calculated the cells in r²SCAN+rVV10 at one k-point, without spin. A cell counts as relaxed if no force is over 0.15 eV/Å. A learned potential proposes how the ions follow a strain or a field, and directions in which it slides are pinned. That can leave one cell's modulus a fifth too high. The moduli are Voigt's averages, an upper bound. Neighbours are counted within 0.4 Å of the sum of their covalent radii but not across four-membered rings, and their means are over the atoms. The mean bond length averages each kind of bond's median. The formation energy is from the elements' crystals and molecules, whose runs had their own cutoff and k-meshes, with no correction. The electrons' responses are plain r²SCAN's. The spectrum is of independent electrons on a finer mesh, with the empty bands raised by HSE06's shift. Tauc's line is fitted where α is 100,000 to 400,000 per cm. The index is at 1550 nm, from that spectrum alone. The index leaves out the defects' absorption, below the Tauc gap or under 0.25 eV in r²SCAN. A nearly gapless cell's index can be a fifth from the others'.", "check_against_measurements": {"summary": "Against measurements on chalcogenide films and glasses, this method's mean error, and its root-mean-square error in a change, were: density 3% low and 4% (32 cases, and 1 with no value); Young's modulus 14% low and 20% (32 cases); index 7% high and 11% (18 cases); dielectric constant κ 4% high and 24% (8 cases, and 2 with no value); Tauc gap 22% low and 29% (27 cases). Over amorphous materials of all sorts, they were 1% high and 2% for 50 bond lengths, and 1% high and 13% for 53 coordination numbers. Between like materials the Tauc gap did no better than predicting no change. There were too few cases to judge dielectric constant κ. No formation energy or thermal conductivity was compared.", "properties": {"density": {"bar": "met", "least_change_taken_as_resolved": "10%"}, "Young's modulus": {"bar": "missed, with an error in a change of 20%, against a bar of 13% and 44% for predicting no change", "least_change_taken_as_resolved": "22%"}, "refractive index": {"bar": "missed, with an error in a change of 11%, against a bar of 3.5% and 22% for predicting no change", "least_change_taken_as_resolved": "13%"}, "mean bond length": {"bar": "missed, with an error in a change of 2.7% among films, against a bar of 2% and 22% for predicting no change", "least_change_taken_as_resolved": "4%"}, "mean coordination number": {"bar": "missed, with an error in a change of 13% (15% among films), against a bar of 10% and 69% for predicting no change", "least_change_taken_as_resolved": "17%"}}, "failed": {"Tauc gap, between like materials": "an error in a change of 29%, against a bar of 9% and 24% for predicting no change"}}, "atoms_in_the_cell": {"As": 36, "Ga": 6, "Te": 58}, "density_g_per_cm3": 5.402, "youngs_modulus_gpa": 22.121, "mean_coordination": 2.58, "mean_bond_length_angstrom": 2.653, "formation_energy_ev_per_atom": 0.048, "static_dielectric_constant": 26.483, "refractive_index": 4.213, "tauc_gap_ev": 0.853, "bulk_modulus_gpa": 17.699, "shear_modulus_gpa": 8.563, "electronic_dielectric_constant": 15.512, "hse06_gap_between_levels_at_gamma_ev": 0.91, "failures": [], "structure_from_the_learned_potential": {"cubic_cell_side_angstrom": 14.708, "positions_angstrom": {"As": [[3.669, 9.974, 14.118], [14.085, 4.785, 8.64], [8.681, 0.788, 13.346], [9.913, 3.189, 7.991], [3.547, 7.218, 5.18], [4.995, 10.022, 2.985], [2.994, 4.863, 1.312], [6.749, 8.903, 4.344], [12.094, 12.525, 4.893], [11.446, 6.658, 7.417], [6.62, 11.685, 2.143], [11.466, 2.259, 11.656], [13.017, 5.025, 6.388], [5.33, 8.542, 6.28], [12.189, 5.855, 1.435], [8.377, 1.764, 6.618], [11.868, 2.809, 6.51], [13.967, 11.46, 3.695], [5.297, 8.709, 0.883], [11.665, 3.624, 0.505], [3.302, 6.973, 12.795], [9.502, 12.444, 8.668], [8.224, 13.321, 12.233], [11.171, 5.393, 3.639], [9.575, 14.237, 10.383], [0.92, 12.121, 5.457], [11.164, 0.825, 13.642], [11.935, 11.941, 8.681], [14.193, 8.17, 11.277], [6.094, 12.278, 7.089], [5.14, 13.006, 0.612], [4.721, 3.804, 3.9], [7.302, 6.169, 10.515], [13.441, 7.472, 13.54], [10.207, 7.107, 0.671], [4.558, 2.423, 7.207]], "Ga": [[5.082, 0.996, 10.306], [1.27, 13.639, 9.079], [1.143, 1.011, 5.257], [3.12, 0.891, 13.658], [3.025, 9.791, 8.479], [8.584, 13.074, 4.917]], "Te": [[9.126, 5.437, 6.915], [7.029, 6.927, 12.958], [4.409, 3.435, 9.632], [8.016, 10.641, 6.028], [4.854, 6.791, 9.73], [1.38, 6.375, 11.054], [1.429, 13.658, 13.212], [7.634, 9.845, 0.544], [10.162, 14.479, 6.656], [12.944, 4.005, 12.955], [9.087, 4.034, 14.517], [14.047, 13.197, 1.766], [14.44, 8.635, 6.804], [10.218, 12.394, 3.03], [2.237, 7.33, 7.564], [5.376, 5.888, 2.446], [11.713, 10.376, 6.535], [14.282, 2.38, 3.607], [8.781, 10.197, 10.608], [11.424, 9.145, 1.917], [5.534, 0.945, 12.806], [9.57, 1.956, 4.074], [8.786, 4.396, 3.031], [9.947, 11.943, 13.685], [4.014, 10.856, 6.205], [7.995, 14.334, 0.93], [5.564, 4.667, 6.2], [12.369, 0.401, 2.914], [7.343, 0.337, 9.059], [14.406, 14.078, 6.864], [1.991, 2.8, 6.951], [3.83, 13.928, 8.783], [2.713, 11.781, 1.108], [10.376, 7.84, 4.188], [4.918, 9.546, 10.241], [1.957, 3.103, 12.732], [0.793, 2.895, 0.659], [4.388, 4.571, 13.077], [6.154, 13.986, 5.022], [0.8, 10.977, 9.187], [5.187, 11.772, 12.998], [1.933, 7.113, 0.396], [0.472, 10.459, 12.197], [11.945, 5.764, 9.854], [9.263, 3.664, 11.705], [2.13, 8.938, 3.692], [14.543, 7.481, 4.314], [0.118, 0.205, 11.06], [6.312, 1.532, 2.057], [12.055, 13.339, 12.491], [13.889, 9.785, 0.023], [8.635, 7.913, 8.993], [10.846, 7.576, 12.917], [2.145, 4.569, 3.873], [3.393, 1.478, 1.511], [13.475, 2.217, 8.52], [2.535, 13.778, 4.206], [11.569, 10.167, 10.589]]}}, "structure_relaxed_by_dft": {"cubic_cell_side_angstrom": 14.786, "positions_angstrom": {"As": [[3.599, 10.299, 13.829], [14.067, 4.329, 8.902], [8.924, 0.726, 13.472], [9.997, 3.15, 8.154], [3.208, 7.28, 5.289], [4.657, 9.923, 2.66], [3.392, 4.716, 1.077], [6.39, 8.59, 3.881], [12.333, 12.773, 4.848], [11.48, 6.568, 7.613], [6.58, 11.462, 2.228], [11.619, 2.362, 11.848], [13.136, 4.941, 6.643], [5.24, 8.461, 6.08], [12.006, 5.965, 1.585], [8.412, 1.462, 7.107], [11.808, 2.821, 6.459], [14.217, 11.678, 3.646], [4.761, 8.636, 0.535], [11.66, 3.663, 0.653], [3.553, 7.064, 12.517], [9.745, 12.671, 8.786], [8.666, 13.357, 12.252], [11.134, 5.348, 3.837], [10.22, 14.338, 10.579], [1.18, 12.396, 5.363], [11.422, 0.794, 13.776], [12.088, 11.836, 8.667], [14.092, 8.48, 11.693], [6.202, 12.155, 7.27], [5.422, 13.06, 0.623], [5.038, 4.14, 3.884], [7.171, 6.096, 10.514], [13.221, 7.632, 13.895], [9.832, 6.784, 0.743], [4.169, 2.475, 7.088]], "Ga": [[5.127, 0.944, 10.245], [1.341, 13.695, 9.172], [0.939, 1.214, 5.199], [3.334, 1.079, 13.598], [2.912, 9.924, 8.458], [8.742, 12.864, 5.158]], "Te": [[9.139, 5.379, 7.045], [7.005, 6.945, 12.951], [4.306, 3.334, 9.587], [8.182, 10.597, 6.344], [4.76, 6.918, 9.686], [1.227, 6.677, 11.232], [1.637, 13.918, 13.168], [7.84, 10.093, 0.332], [10.361, 14.456, 6.786], [12.973, 4.146, 13.206], [9.096, 3.874, 14.632], [14.307, 13.383, 1.678], [14.287, 8.977, 6.862], [10.366, 12.512, 3.122], [2.0, 7.506, 7.633], [5.93, 6.269, 2.604], [11.778, 10.549, 6.327], [14.021, 2.518, 3.663], [8.774, 10.152, 10.674], [10.258, 9.124, 2.059], [5.734, 0.903, 12.732], [9.558, 1.528, 3.922], [8.896, 4.076, 3.2], [10.414, 11.932, 13.709], [4.072, 10.866, 6.174], [8.121, 14.266, 0.922], [5.47, 4.681, 6.401], [12.387, 0.428, 2.786], [7.583, 0.283, 9.35], [14.637, 14.165, 6.905], [1.732, 3.245, 6.678], [3.95, 13.678, 9.101], [2.762, 12.064, 0.812], [10.0, 7.648, 4.468], [4.942, 9.677, 10.101], [2.211, 3.277, 12.53], [1.075, 3.764, 0.291], [4.744, 4.713, 12.946], [6.37, 13.916, 5.289], [0.832, 11.088, 9.524], [5.892, 11.579, 13.235], [2.485, 7.273, 0.367], [0.209, 10.684, 12.831], [12.099, 5.711, 10.021], [9.302, 3.61, 11.837], [1.848, 8.985, 3.706], [14.314, 7.657, 4.427], [0.287, 0.447, 10.979], [6.541, 1.465, 2.161], [12.315, 13.472, 12.349], [13.413, 9.985, 0.321], [8.542, 7.85, 9.091], [10.671, 7.565, 13.183], [2.421, 4.412, 3.557], [3.782, 1.627, 1.381], [13.128, 1.849, 8.569], [2.564, 14.243, 4.133], [11.53, 9.868, 10.324]]}}, "run_times": ["melt and quench on a learned NEP in LAMMPS, and an anneal on PET-MAD-S 1.6, 6 runs (100 atoms): 1,053 to 1,246 s each on 4 vCPUs (AMD EPYC).", "r²SCAN+rVV10 relaxation in VASP, 6 runs (100 atoms): 1,654 to 3,604 s each on 16 vCPUs (AMD EPYC, Intel Xeon).", "r²SCAN response to a field in VASP, 2 runs (100 atoms): 4,539 to 6,767 s each on 16 vCPUs (AMD EPYC).", "r²SCAN+rVV10 force constants in VASP, 2 runs (100 atoms): 801 to 949 s each on 16 vCPUs (AMD EPYC, Intel Xeon).", "r²SCAN+rVV10 elastic constants in VASP, 6 runs (100 atoms): 1,098 to 1,732 s each on 16 vCPUs (AMD EPYC, Intel Xeon).", "HSE06 levels in VASP, 4 runs (100 atoms): 189 to 274 s each on 16 vCPUs (AMD EPYC, Intel Xeon).", "r²SCAN optical spectrum in VASP, 4 runs (100 atoms): 738 to 1,061 s each on 16 vCPUs (AMD EPYC).", "r²SCAN response to a field in VASP, with no result, 2 runs: 64 to 9,202 s each on 16 vCPUs (AMD EPYC, Intel Xeon)."]}